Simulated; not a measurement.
{"formula": "KAuZrTe2Se", "space_group": "P2_1/m", "property": "orbital make-up of the electronic states", "method": {"name": "r²SCAN+rVV10, with Löwdin's projections of the states", "program": "our DFT code", "known_error": "In our tests on 61 crystals, our DFT code and VASP agreed within 0.05 eV on a centre and 1 point on a share nine times in ten, but another choice of orbitals often changes a share by 10 to 60% of itself, and typically moves a centre by 0.1 eV, or by 0.3 for an early metal's d and 0.7 for a metal's p."}, "notes": ["Our DFT code projects the states on free atoms' orbitals, made orthogonal by Löwdin's method, and our own script averages over energy, so counts and shares are approximate.", "A shell's centre is the mean energy of the middle 80% of its filled states, over all its element's atoms, and its marks are the means around their 10% and 90% points. Its count includes its share of the bonds, so a formally empty shell has one too.", "Energies are from the valence-band top, and states are counted down to −12 eV, or −17 for K 3p, Zr 4d, Te 5s, Te 5p and Se 4p. A shell may have gaps between its marks, so its centre is a mean and needn't be a level. Weight in a distant band can pull a mark far out, and the centre too.", "The shares of the highest filled and the lowest empty state are means over any states that are degenerate with them. Those within 0.3 eV can differ, since a flatter band nearby can outweigh that state.", "The rest of the states lies in shells that aren't named, such as most elements' outer s, or in no orbital, as between the atoms. Most metals' empty p shells aren't projected on, so their neighbours' counts and shares take in part of that weight.", "These states are calculated without spin–orbit coupling, which would split Au 5d, Se 4p and Te 5p, and could mix or swap the make-up of the band edges.", "The remaining notes are on the crystal's structure and ground state.", "The ground state's two gaps alone don't show whether spin–orbit coupling has inverted the bands.", "Without spin–orbit coupling, a narrow gap in r²SCAN+rVV10 of a compound of Sb, Te, Hg or Tl can be too wide as well as too narrow."], "structure": {"cell": {"a": 8.508, "b": 4.088, "c": 10.648, "beta": 110.94}, "sites": [["K", "2e", 0.2226, 0.25, 0.271], ["Au", "2e", 0.0854, 0.25, 0.6002], ["Zr", "2e", 0.7009, 0.25, 0.1776], ["Te", "2e", 0.5686, 0.25, 0.8764], ["Te", "2e", 0.7172, 0.25, 0.4492], ["Se", "2e", 0.1025, 0.25, 0.8476]], "relaxed_in": "r²SCAN+rVV10", "starting_structure": "a calculated one from the Open Quantum Materials Database"}, "values": {"filled_shells": {"K 3p": {"electrons_per_atom": 6.0, "centre_eV": -14.77, "lower_mark_eV": -14.9, "upper_mark_eV": -14.6}, "Au 5d": {"electrons_per_atom": 9.7, "centre_eV": -4.91, "lower_mark_eV": -6.1, "upper_mark_eV": -2.6}, "Zr 4d": {"electrons_per_atom": 2.8, "centre_eV": -3.42, "lower_mark_eV": null, "upper_mark_eV": -1.6}, "Te 5s": {"electrons_per_atom": 1.8, "centre_eV": -11.53, "lower_mark_eV": -12.2, "upper_mark_eV": -8.7}, "Te 5p": {"electrons_per_atom": 4.6, "centre_eV": -2.91, "lower_mark_eV": -5.4, "upper_mark_eV": -1.2}, "Se 4p": {"electrons_per_atom": 4.7, "centre_eV": -3.72, "lower_mark_eV": -5.6, "upper_mark_eV": -1.8}}, "shares_within_0.3_eV_of_the_valence_band_top_percent": {"Te 5p": 65, "Au 5d": 16, "Zr 4d": 15, "Se 4p": 2, "the rest": 2}, "shares_within_0.3_eV_of_the_conduction_band_bottom_percent": {"Zr 4d": 76, "Se 4p": 7, "Te 5p": 6, "Au 5d": 1, "Te 5s": 1, "the rest": 9}, "shares_of_the_highest_filled_state_percent": {"Te 5p": 65, "Zr 4d": 18, "Au 5d": 15, "Se 4p": 2, "the rest": 1}, "shares_of_the_lowest_empty_state_percent": {"Zr 4d": 78, "Se 4p": 10, "Au 5d": 1, "Te 5p": 1, "Te 5s": 1, "the rest": 10}}, "ground_state": {"method": "r²SCAN+rVV10", "program": "our DFT code", "energy_above_hull_meV_per_atom": 24, "magnetic_order": "none"}, "notes_on_the_results": {"notes": ["Part of Zr 4d lies far down, among the s bands, which pull its lower mark down to −8.4 eV, so that isn't given as a value.", "The highest energy at which K 3p holds most of the states is −14.66 eV, and the next band begins 0.60 eV above that."]}, "run_times": {"this_property": ["Our DFT code, r²SCAN+rVV10 single point with density of states (12 atoms, 84 k-points, 588-point k-mesh for the density of states): 80 s on 16 vCPUs (Intel Xeon)."]}}